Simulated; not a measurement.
{"formula": "Rb4(O2)3", "space_group": "P1", "property": "a calculation that gave no result", "of": {"calculation": "small strains"}, "method": {"name": "small strains, for the crystal as relaxed in r²SCAN", "program": "The DFT code for the ground state"}, "notes": ["The remaining notes are on the crystal's structure and ground state.", "r²SCAN can give a metal moments that are too large, or that the real one lacks, and can choose the wrong order."], "caution": "The crystal's structure or ground state is in some doubt; see the notes after the results.", "structure": {"cell": {"a": 7.86, "b": 7.918, "c": 7.929, "alpha": 108.76, "beta": 107.68, "gamma": 109.5}, "sites": [["Rb", "1a", 0, 0, 0], ["Rb", "1a", 0.0148, 0.5128, 0.009], ["Rb", "1a", 0.1264, 0.4082, 0.5231], ["Rb", "1a", 0.4009, 0.2871, 0.8976], ["Rb", "1a", 0.5059, 0.8895, 0.6077], ["Rb", "1a", 0.5258, 0.9097, 0.1191], ["Rb", "1a", 0.6036, 0.3811, 0.4903], ["Rb", "1a", 0.9006, 0.7829, 0.3974], ["O", "1a", 0.0117, 0.6827, 0.7215], ["O", "1a", 0.1992, 0.8291, 0.7649], ["O", "1a", 0.2536, 0.9517, 0.3081], ["O", "1a", 0.2696, 0.0887, 0.481], ["O", "1a", 0.2954, 0.424, 0.2389], ["O", "1a", 0.4493, 0.5872, 0.2526], ["O", "1a", 0.5613, 0.6378, 0.8079], ["O", "1a", 0.7005, 0.6615, 0.9816], ["O", "1a", 0.7255, 0.1863, 0.003], ["O", "1a", 0.7743, 0.3269, 0.1916], ["O", "1a", 0.8079, 0.1296, 0.5393], ["O", "1a", 0.957, 0.1488, 0.7009]], "relaxed_in": "r²SCAN", "starting_structure": "a measured one from the Crystallography Open Database"}, "ground_state": {"method": "r²SCAN", "program": "dft", "energy_above_hull_meV_per_atom": 0, "magnetic_order": "ferromagnetic", "kind_of_order_is_decided_in_this_method": false}, "notes_on_the_results": {"notes": ["A strained cell's calculation didn't finish.", "The remaining notes are on the crystal's structure and ground state.", "The crystal's relaxation began in space group I-43d with 20 atoms in the primitive cell, and didn't keep that symmetry.", "The magnetic order is undecided, since the lowest states are too close to rank with confidence.", "The crystal's O₂ or O₃ groups have unpaired electrons, which r²SCAN spreads into a band. The superoxides of K, Rb and Cs are really insulators (Kováčik et al., 2012, arXiv:1206.1423), and this crystal may well be one too."]}, "run_times": {"this_calculation": ["r²SCAN relaxation in a fixed cell for the elastic constants, 3 runs (40 atoms, 144 k-points, spin-polarised): from 4.7 h (15 steps) to 5.9 h (24 steps) on 16 vCPUs (AMD EPYC), summing to 16 h.", "r²SCAN relaxation in a fixed cell for the elastic constants, with its SCF unconverged (40 atoms, 144 k-points, spin-polarised): 60 min on 16 vCPUs (AMD EPYC).", "r²SCAN relaxation in a fixed cell for the elastic constants, unfinished (40 atoms, 144 k-points, spin-polarised): 8.7 h on 16 vCPUs (AMD EPYC).", "Together these used 408 vCPU-hours."]}}